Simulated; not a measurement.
{"material": "Pm-3n Nb₃Au(100) on Fm-3m NbC(100)", "family": "joints between two conductors", "design": {"substrate": "NbC", "film": "Nb3Au", "fit": 1}, "method": "One abrupt interface between two stoichiometric slabs in vacuum, at 0 K, with the film strained to the substrate. Indices are on the axes of each space group's standard setting. Each crystal was relaxed beforehand in r²SCAN+rVV10 in VASP. The learned potential PET-MAD ranked its faces and endings, and with D3 chose the arrangement, and but for magnetic metals and some other magnets set the film's thinning and inner displacements and each slab's far face, which DFT holds as they are. r²SCAN+rVV10 in our DFT code (PAW, 480 eV, dipole correction) relaxed up to 6 Å on each side of the interface, and the same atoms of each slab alone, for up to three pairs of endings. The values are those of the pair with the highest work of separation less the cost of its two cuts, which is the potential's less what the bare slabs gain in DFT.", "check_against_measurements": {"summary": "The works were compared with published values for 30 pairs. The 6 pairs of solid elements, whose values rest on estimated surface energies, were 0.27 J/m² off (root mean square), but the 24 of a metal on a carbide, nitride or boride, mostly measured as liquid drops and then raised by 28% (the median by which the solid metals' calculated surface energies exceed their liquids' measured surface tensions), were 1.3 J/m² too high on average, and their differences hardly beat predicting none (1.15 against 1.26 J/m²). The work functions of 41 faces, nearly all of elements, were 0.31 eV off, and 0.11 eV too low on average. Works between other compounds, and the distance, are unchecked. About a fifth of the library was added after this comparison: most of its magnets, ordered alloys and semimetals, every crystal of over 24 atoms, and those with Pr, Nd or a noble gas.", "properties": {"work of separation": {"bar": "missed, with an error in a change of 1.18 J/m², against a bar of 0.45 and 1.44 for predicting no change", "least_change_taken_as_resolved": "1.45 J/m²"}, "contact potential": {"bar": "missed, with an error in a change of 0.41 eV, against a bar of 0.30 and 0.82 for predicting no change", "least_change_taken_as_resolved": "0.45 eV"}}}, "warnings": ["Nothing tests how far the two crystals would react in time, or whether this interface could be grown. Other faces, endings or oxygen contents can give very different values."], "substrate": {"formula": "NbC", "space_group": "Fm-3m", "lattice_lengths_A": [4.475, 4.475, 4.475], "face": "(100)", "cells_in_the_ending": 1, "outer_planes_before_relaxing": "NbC, NbC at 2.2 Å", "on_the_relaxed_bare_face": "each element's outermost atom lies at a depth of 0.0 Å for C and 0.2 Å for Nb", "bare_work_function_eV": 3.64}, "film": {"formula": "Nb3Au", "space_group": "Pm-3n", "lattice_lengths_A": [5.203, 5.203, 5.203], "face": "(100)", "cells_in_the_ending": 1, "outer_planes_before_relaxing": "Nb, Nb₂Au at 1.3 Å, Nb at 2.6 Å", "on_the_relaxed_bare_face": "each element's outermost atom lies at a depth of 0.0 Å for Nb and 1.0 Å for Au", "note": "The lattice lengths are the unstrained crystal's, and the bare levels the strained film's.", "bare_work_function_eV": 3.68}, "fit": "2 cells of Nb₃Au(100) on 5 of NbC(100), with [01-1] along [01-3], in 50.1 Å² and 100 atoms; the film is strained by −3.9% and −3.9% in the plane and +2.8% along its normal", "values": {"work_of_separation_J_per_m2": 2.92, "shortest_distance_across_A": 2.09, "contact_potential_eV": 0.04}, "standard_errors": {"work_of_separation_J_per_m2": 0.02, "contact_potential_eV": 0.5, "shortest_distance_across_A": 0.08}, "definitions": {"work_of_separation_J_per_m2": "The energy to part the interface into two relaxed slabs, with the film still strained.", "shortest_distance_across_A": "The shortest distance between an atom of the substrate and one of the film.", "contact_potential_eV": "The film's work function less the substrate's, on the bare faces that join.", "standard_errors": "Rough allowances for tied endings, a field in a slab, charge in r²SCAN's bands or a semimetal's gap on the k-mesh. They aren't statistical, and leave out the method's own error."}, "search": ["the learned potential PET-MAD, with D3's dispersion, relaxed 32 placings of 2 pairs of endings, and has a work of separation of 3.20 J/m² for this one", "NbC ends, before relaxing and in one cell of its face, in NbC, NbC at 2.2 Å", "Nb₃Au ends, before relaxing and in one cell of its face, in Nb, Nb₂Au at 1.3 Å, Nb at 2.6 Å"], "other_endings": ["in the same DFT with Nb₃Au ending in Nb₂Au, Nb at 1.3 Å, Nb₂Au at 2.6 Å, which ranks 0.04 J/m² behind: contact potential +1.04 eV and work of separation 2.88 J/m², with a bare work function of 4.68 eV for Nb₃Au and Nb–C nearest across (its joined cell's furthest atom, of C, moved 0.35 Å)", "another pair of endings ties with the first, in this ranking or in the potential's alone, so its values could have come first"], "bonding": "shortest distance across 2.09 Å (Nb–C, the film's atom first); contacts within 1.17 times their covalent radii and 0.7 Å of both atoms' shortest: Nb–C 8.0 per nm² at 2.09–2.21 Å, Au–Nb 2.0 per nm² at 3.36 Å", "structure": {"cell_A": [[3.164, 6.329, 0.0], [-6.329, 3.164, 0.0], [0.0, 0.0, 38.4]], "symbols": "Nb C Nb C Nb C Nb C Nb C Nb C Nb C Nb C Nb C Nb C Nb C Nb C Nb C Nb C Nb C Nb C Nb C Nb C Nb C Nb C Nb C Nb C Nb C Nb C Nb C Nb C Nb C Nb C Nb C Nb C Nb Nb Au Nb Nb Nb Au Nb Nb Nb Au Nb Nb Nb Au Nb Nb Nb Au Nb Nb Nb Au Nb Nb Nb Au Nb Nb Nb Au Nb Nb Nb Au Nb Nb Nb Au Nb", "substrate_atoms": 60, "positions_from_the_learned_potential_A": [[-1.58, 4.75, 6.86], [-3.16, 3.16, 6.64], [-3.16, 3.16, 8.98], [-1.58, 4.75, 8.92], [-1.58, 4.75, 11.17], [-3.16, 3.16, 11.17], [-3.16, 3.18, 13.43], [-1.58, 4.75, 13.4], [-1.58, 4.74, 15.61], [-3.15, 3.16, 15.66], [-3.16, 3.22, 17.83], [-1.58, 4.74, 17.88], [-1.58, 7.91, 6.86], [-3.16, 6.33, 6.64], [-3.16, 6.33, 8.98], [-1.58, 7.91, 8.92], [-1.58, 7.91, 11.17], [-3.16, 6.33, 11.17], [-3.16, 6.34, 13.42], [-1.57, 7.91, 13.42], [-1.58, 7.93, 15.71], [-3.17, 6.33, 15.62], [-3.17, 6.28, 17.75], [-1.57, 7.91, 17.87], [-4.74, 4.75, 6.86], [-6.32, 3.16, 6.64], [-6.33, 3.16, 8.98], [-4.74, 4.75, 8.92], [-4.75, 4.75, 11.17], [-6.33, 3.16, 11.17], [-6.33, 3.17, 13.43], [-4.74, 4.74, 13.45], [-4.75, 4.72, 15.74], [-6.32, 3.16, 15.69], [-6.33, 3.16, 17.9], [-4.72, 4.75, 18.06], [1.59, 4.75, 6.86], [0.0, 3.16, 6.64], [0.0, 3.16, 8.98], [1.58, 4.75, 8.92], [1.58, 4.75, 11.17], [0.0, 3.16, 11.17], [0.01, 3.16, 13.42], [1.59, 4.75, 13.45], [1.59, 4.78, 15.74], [0.01, 3.16, 15.62], [0.02, 3.21, 17.75], [1.57, 4.74, 18.06], [-1.58, 1.58, 6.86], [0.0, 6.33, 6.64], [0.0, 6.33, 8.98], [-1.58, 1.58, 8.92], [-1.58, 1.58, 11.17], [0.0, 6.33, 11.17], [0.01, 6.33, 13.43], [-1.58, 1.58, 13.43], [-1.57, 1.57, 15.71], [-0.0, 6.33, 15.67], [0.01, 6.28, 17.84], [-1.59, 1.58, 17.86], [-4.37, 5.2, 31.59], [-3.54, 2.71, 31.59], [-1.58, 4.75, 31.76], [-2.37, 7.12, 30.51], [-2.75, 4.35, 29.1], [-0.4, 5.13, 29.1], [-4.74, 6.32, 29.0], [-2.37, 7.12, 27.77], [-4.35, 5.15, 26.42], [-3.55, 2.75, 26.42], [-1.58, 4.74, 26.42], [-2.37, 7.11, 25.1], [-2.75, 4.36, 23.76], [-0.4, 5.12, 23.75], [-4.74, 6.33, 23.69], [-2.43, 7.04, 22.43], [-4.47, 5.12, 20.23], [-3.55, 2.85, 21.39], [-1.57, 4.74, 20.97], [-1.82, 7.5, 19.87], [0.38, 6.78, 31.59], [1.21, 4.29, 31.59], [-6.32, 3.16, 31.76], [-0.79, 2.37, 30.51], [2.0, 5.93, 29.1], [-5.15, 3.55, 29.1], [0.01, 7.9, 29.0], [-0.79, 2.37, 27.77], [0.39, 6.73, 26.42], [1.2, 4.34, 26.42], [-3.16, 9.49, 26.42], [-0.78, 2.37, 25.1], [2.01, 5.93, 23.78], [-5.16, 3.56, 23.78], [0.01, 7.91, 23.86], [-0.72, 2.45, 22.43], [0.4, 6.64, 21.38], [1.32, 4.38, 20.23], [-6.32, 3.17, 21.15], [-1.34, 2.0, 19.86]], "relaxed_positions_A": [[-1.58, 4.75, 6.86], [-3.16, 3.16, 6.64], [-3.16, 3.16, 8.98], [-1.58, 4.75, 8.92], [-1.58, 4.75, 11.17], [-3.16, 3.16, 11.17], [-3.16, 3.17, 13.41], [-1.58, 4.75, 13.38], [-1.58, 4.75, 15.58], [-3.17, 3.17, 15.65], [-3.15, 3.23, 17.78], [-1.58, 4.75, 17.88], [-1.58, 7.91, 6.86], [-3.16, 6.33, 6.64], [-3.16, 6.33, 8.98], [-1.58, 7.91, 8.92], [-1.58, 7.91, 11.17], [-3.16, 6.33, 11.17], [-3.17, 6.34, 13.41], [-1.58, 7.91, 13.39], [-1.57, 7.92, 15.65], [-3.17, 6.33, 15.62], [-3.14, 6.28, 17.73], [-1.59, 7.9, 17.85], [-4.74, 4.75, 6.86], [-6.32, 3.16, 6.64], [-6.33, 3.16, 8.98], [-4.74, 4.75, 8.92], [-4.75, 4.75, 11.17], [-6.33, 3.16, 11.17], [-6.33, 3.16, 13.42], [-4.75, 4.75, 13.41], [-4.76, 4.74, 15.65], [-6.33, 3.16, 15.68], [-6.33, 3.16, 17.84], [-4.73, 4.75, 18.02], [1.59, 4.75, 6.86], [0.0, 3.16, 6.64], [0.0, 3.16, 8.98], [1.58, 4.75, 8.92], [1.58, 4.75, 11.17], [0.0, 3.16, 11.17], [0.0, 3.16, 13.41], [1.59, 4.75, 13.41], [1.6, 4.75, 15.65], [0.0, 3.16, 15.62], [-0.02, 3.21, 17.73], [1.56, 4.74, 18.02], [-1.58, 1.58, 6.86], [0.0, 6.33, 6.64], [0.0, 6.33, 8.98], [-1.58, 1.58, 8.92], [-1.58, 1.58, 11.17], [0.0, 6.33, 11.17], [0.0, 6.33, 13.41], [-1.58, 1.58, 13.39], [-1.59, 1.57, 15.65], [0.01, 6.33, 15.65], [-0.02, 6.26, 17.78], [-1.58, 1.59, 17.85], [-4.37, 5.2, 31.7], [-3.54, 2.71, 31.7], [-1.58, 4.75, 31.87], [-2.37, 7.12, 30.62], [-2.75, 4.35, 29.21], [-0.4, 5.14, 29.21], [-4.74, 6.33, 29.12], [-2.37, 7.12, 27.89], [-4.36, 5.16, 26.53], [-3.55, 2.76, 26.53], [-1.58, 4.75, 26.53], [-2.4, 7.12, 25.19], [-2.72, 4.37, 23.89], [-0.44, 5.12, 23.88], [-4.75, 6.33, 23.69], [-2.42, 7.07, 22.49], [-4.53, 5.09, 20.19], [-3.58, 2.89, 21.53], [-1.58, 4.75, 20.99], [-1.74, 7.54, 19.9], [0.38, 6.78, 31.7], [1.2, 4.3, 31.7], [-6.33, 3.17, 31.87], [-0.79, 2.38, 30.62], [2.0, 5.94, 29.21], [-5.15, 3.55, 29.21], [0.0, 7.91, 29.12], [-0.79, 2.37, 27.89], [0.39, 6.74, 26.53], [1.19, 4.34, 26.53], [-3.16, 9.49, 26.53], [-0.77, 2.37, 25.19], [2.01, 5.93, 23.89], [-5.18, 3.56, 23.89], [0.0, 7.91, 23.96], [-0.75, 2.43, 22.49], [0.41, 6.61, 21.53], [1.36, 4.4, 20.19], [-6.33, 3.16, 21.2], [-1.42, 1.95, 19.9]], "largest_force_eV_per_A": 0.078}, "run_times": ["structure search with the learned potential PET-MAD and D3 (100 atoms): 227 s on 16 vCPUs (AMD EPYC).", "r²SCAN+rVV10 relaxation of a slab in our DFT code, 5 runs (40 to 100 atoms): 45 to 303 s each on 16 vCPUs (AMD EPYC, Intel Xeon).", "r²SCAN+rVV10 single point of a slab in our DFT code, 5 runs (40 to 100 atoms): 65 to 383 s each on 16 vCPUs (AMD EPYC, Intel Xeon)."]}